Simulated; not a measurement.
{"formula": "K3MoO(SH)S3", "space_group": "Pmn2_1", "property": "phonon spectrum", "method": {"name": "harmonic phonons by finite displacements in r²SCAN+rVV10", "program": "The DFT code for the forces and phonopy 4.13 for the interpolation, with our own scripts for the force constants and sums", "known_error": "In our tests of r²SCAN on insulators without moments, the highest optical frequency at Γ, without any longitudinal shift, was typically 1.3% from the measured one (91 crystals) and the entropy at 298 K 1.2% (62), with nine in ten within about 6 and 4%, but one soft polar mode was 30% too low."}, "notes": ["The force constants are from frozen waves at 8 distinct wavevectors, on a superlattice that is at least 12 Å across.", "The LO–TO splitting is from Born charges and ε∞ found by perturbation theory with r²SCAN.", "The sums over the modes are given whether or not the crystal survives to each temperature, and leave out anharmonicity and thermal expansion.", "An instability between the calculated wavevectors could be missed, as could a weak one to a uniform strain.", "The Debye temperature is that of a Debye spectrum with the same mean frequency, and can lie far from the usual one, which rests on the sound waves.", "The dispersion's lines are in the reciprocal axes of the conventional cell, and run from Γ up to the wave that doubles the primitive cell. A point with * is interpolated, which is least sure for the lowest branches, and can make a real mode imaginary. At ζ = 0 the longitudinal modes have their shift for that direction.", "Wavevectors q are in the reciprocal axes of the conventional cell.", "The remaining notes are on the crystal's structure and ground state.", "The gap in r²SCAN+rVV10 is typically 20 to 30% too narrow, by our tests."], "structure": {"cell": {"a": 9.506, "b": 6.329, "c": 8.021}, "sites": [["K", "2a", 0, 0.0014, 0], ["K", "4b", 0.229, 0.6087, 0.2578], ["Mo", "2a", 0, 0.9964, 0.5101], ["O", "2a", 0, 0.8694, 0.3184], ["H", "2a", 0, 0.593, 0.8258], ["S", "2a", 0, 0.3423, 0.4796], ["S", "2a", 0, 0.4985, 0.9764], ["S", "4b", 0.1883, 0.8993, 0.6515]], "relaxed_in": "r²SCAN+rVV10", "starting_structure": "a calculated one from the Materials Project"}, "values": {"has_imaginary_modes": false, "highest_frequency_cm-1": 2630, "optical_frequencies_at_gamma_cm-1": [51, 54, 60, 64, 65, 73, 74, 74, 81, 83, 89, 91, 91, 95, 103, 105, 111, 112, 119, 120, 121, 124, 128, 133, 137, 140, 150, 153, 153, 161, 174, 185, 185, 188, 190, 192, 194, 201, 202, 276, 285, 286, 288, 392, 396, 396, 397, 465, 467, 481, 483, 485, 491, 879, 888, 2630, 2630], "frequencies_at_zone_boundary_cm-1": {"q = (1/2, 0, 0)": [37, 37, 39, 39, 55, 55, 61, 61, 74, 74, 79, 79, 86, 86, 97, 97, 105, 105, 109, 109, 112, 112, 114, 114, 127, 127, 127, 127, 142, 142, 156, 156, 177, 177, 188, 188, 188, 188, 194, 194, 202, 202, 282, 282, 286, 286, 396, 396, 397, 397, 466, 466, 483, 483, 497, 497, 883, 883, 2630, 2630], "q = (0, 1/2, 0)": [41, 44, 58, 62, 62, 64, 66, 68, 69, 74, 77, 79, 85, 87, 100, 108, 108, 109, 111, 114, 116, 118, 122, 122, 126, 130, 134, 135, 139, 139, 150, 157, 162, 172, 173, 173, 188, 191, 191, 191, 202, 203, 276, 276, 284, 286, 391, 395, 395, 396, 465, 468, 476, 492, 495, 501, 886, 894, 2630, 2630], "q = (0, 0, 1/2)": [41, 41, 45, 45, 65, 65, 66, 66, 71, 71, 77, 77, 86, 86, 95, 95, 96, 96, 109, 109, 118, 118, 120, 120, 125, 125, 130, 130, 144, 144, 164, 164, 165, 165, 188, 188, 188, 188, 193, 193, 200, 200, 281, 281, 288, 288, 393, 393, 397, 397, 467, 467, 485, 485, 486, 486, 894, 894, 2630, 2630], "q = (1/2, 0, 1/2)": [42, 42, 46, 46, 57, 57, 66, 66, 78, 78, 79, 79, 87, 87, 96, 96, 103, 103, 107, 107, 116, 116, 120, 120, 125, 125, 129, 129, 142, 142, 156, 156, 168, 168, 188, 188, 188, 188, 194, 194, 201, 201, 285, 285, 287, 287, 392, 392, 399, 399, 465, 465, 478, 478, 495, 495, 889, 889, 2630, 2630], "q = (1/2, 1/2, 0)": [49, 49, 57, 57, 61, 61, 70, 70, 82, 82, 83, 83, 90, 90, 97, 97, 107, 107, 111, 111, 118, 118, 120, 120, 121, 121, 133, 133, 140, 140, 152, 152, 168, 168, 172, 172, 191, 191, 192, 192, 203, 203, 279, 279, 281, 281, 393, 393, 397, 397, 467, 467, 490, 490, 495, 495, 890, 890, 2629, 2629], "q = (0, 1/2, 1/2)": [54, 54, 57, 57, 70, 70, 71, 71, 77, 77, 85, 85, 90, 90, 97, 97, 104, 104, 112, 112, 116, 116, 120, 120, 125, 125, 129, 129, 141, 141, 155, 155, 165, 165, 174, 174, 189, 189, 191, 191, 201, 201, 279, 279, 281, 281, 393, 393, 398, 398, 467, 467, 486, 486, 494, 494, 892, 892, 2630, 2630], "q = (1/2, 1/2, 1/2)": [57, 57, 63, 63, 68, 68, 73, 73, 77, 77, 80, 80, 87, 87, 102, 102, 107, 107, 110, 110, 113, 113, 120, 120, 123, 123, 137, 137, 141, 141, 152, 152, 163, 163, 174, 174, 190, 190, 192, 192, 201, 201, 277, 277, 284, 284, 394, 394, 398, 398, 467, 467, 486, 486, 494, 494, 891, 891, 2630, 2630]}, "dispersion_cm-1": {"(ζ, 0, 0)": {"ζ = 0": [0, 0, 0, 51, 55, 60, 64, 65, 73, 74, 74, 81, 83, 89, 91, 91, 95, 103, 105, 111, 112, 119, 121, 124, 126, 128, 137, 140, 142, 150, 153, 153, 161, 185, 185, 186, 188, 192, 192, 194, 201, 202, 276, 285, 288, 288, 392, 396, 397, 400, 465, 467, 483, 485, 491, 501, 879, 888, 2630, 2630], "ζ = 1/4*": [19, 20, 34, 50, 52, 58, 62, 63, 71, 73, 74, 86, 86, 91, 92, 95, 98, 101, 105, 110, 112, 119, 120, 120, 124, 125, 134, 139, 141, 142, 152, 160, 166, 183, 186, 186, 188, 191, 193, 194, 201, 202, 278, 286, 286, 287, 393, 396, 397, 399, 465, 466, 483, 484, 493, 500, 880, 887, 2630, 2630], "ζ = 1/2": [37, 37, 39, 39, 55, 55, 61, 61, 74, 74, 79, 79, 86, 86, 97, 97, 105, 105, 109, 109, 112, 112, 114, 114, 127, 127, 127, 127, 142, 142, 156, 156, 177, 177, 188, 188, 188, 188, 194, 194, 202, 202, 282, 282, 286, 286, 396, 396, 397, 397, 466, 466, 483, 483, 497, 497, 883, 883, 2630, 2630]}, "(0, ζ, 0)": {"ζ = 0": [0, 0, 0, 51, 54, 60, 64, 65, 73, 74, 75, 81, 83, 89, 91, 91, 95, 103, 105, 111, 119, 119, 120, 124, 128, 128, 133, 138, 140, 152, 153, 153, 161, 174, 185, 188, 190, 192, 194, 198, 201, 202, 276, 286, 286, 288, 392, 396, 397, 402, 465, 468, 481, 483, 491, 502, 879, 893, 2630, 2630], "ζ = 1/4*": [25, 27, 47, 55, 60, 60, 63, 69, 74, 77, 78, 80, 85, 89, 95, 99, 103, 106, 107, 112, 114, 117, 119, 124, 127, 127, 134, 136, 139, 147, 150, 151, 162, 173, 183, 187, 188, 191, 191, 193, 201, 204, 276, 280, 286, 286, 392, 395, 397, 398, 465, 468, 478, 487, 493, 502, 882, 893, 2630, 2630], "ζ = 1/2": [41, 44, 58, 62, 62, 64, 66, 68, 69, 74, 77, 79, 85, 87, 100, 108, 108, 109, 111, 114, 116, 118, 122, 122, 126, 130, 134, 135, 139, 139, 150, 157, 162, 172, 173, 173, 188, 191, 191, 191, 202, 203, 276, 276, 284, 286, 391, 395, 395, 396, 465, 468, 476, 492, 495, 501, 886, 894, 2630, 2630]}, "(0, 0, ζ)": {"ζ = 0": [0, 0, 0, 51, 54, 60, 64, 65, 73, 74, 75, 81, 83, 89, 91, 92, 95, 104, 105, 111, 112, 120, 121, 124, 128, 128, 133, 137, 150, 153, 153, 154, 171, 174, 185, 185, 188, 190, 192, 195, 201, 202, 276, 285, 286, 288, 392, 396, 396, 399, 467, 467, 481, 485, 487, 491, 888, 897, 2630, 2630], "ζ = 1/4*": [21, 24, 39, 53, 58, 60, 66, 69, 72, 72, 73, 77, 84, 87, 89, 93, 96, 106, 110, 110, 110, 119, 119, 120, 127, 130, 131, 132, 146, 149, 156, 158, 169, 171, 186, 186, 188, 189, 192, 194, 201, 201, 278, 285, 286, 288, 392, 395, 396, 398, 467, 467, 482, 485, 486, 489, 890, 896, 2630, 2630], "ζ = 1/2": [41, 41, 45, 45, 65, 65, 66, 66, 71, 71, 77, 77, 86, 86, 95, 95, 96, 96, 109, 109, 118, 118, 120, 120, 125, 125, 130, 130, 144, 144, 164, 164, 165, 165, 188, 188, 188, 188, 193, 193, 200, 200, 281, 281, 288, 288, 393, 393, 397, 397, 467, 467, 485, 485, 486, 486, 894, 894, 2630, 2630]}}, "density_of_states": {"bin_width_cm-1": 200, "percent_of_modes": [67, 17, 10, 0, 3, 0, 0, 0, 0, 0, 0, 0, 0, 3]}, "mean_frequency_cm-1": 294, "mean_frequency_by_element_cm-1": {"K": 114, "Mo": 246, "O": 423, "H": 1114, "S": 204}, "debye_temperature_of_the_mean_frequency_K": 564, "widest_gap_cm-1": 1732, "branch_groups": [{"branches": 42, "range_cm-1": [0, 204], "kinetic_energy_percent": {"S": 45, "K": 43}}, {"branches": 4, "range_cm-1": [276, 288], "kinetic_energy_percent": {"O": 77, "S": 18}}, {"branches": 4, "range_cm-1": [391, 402], "kinetic_energy_percent": {"H": 95}}, {"branches": 2, "range_cm-1": [465, 468], "kinetic_energy_percent": {"S": 88, "Mo": 11}}, {"branches": 4, "range_cm-1": [476, 502], "kinetic_energy_percent": {"S": 61, "Mo": 34}}, {"branches": 2, "range_cm-1": [879, 897], "kinetic_energy_percent": {"O": 85, "Mo": 14}}, {"branches": 2, "range_cm-1": [2629, 2630], "kinetic_energy_percent": {"H": 97}}], "zero_point_energy_meV_per_atom": 54.7, "vibrational_free_energy_meV_per_atom": {"50 K": 54, "100 K": 50, "200 K": 31, "298 K": 2, "600 K": -126, "1000 K": -351}, "vibrational_entropy_J_per_K_mol_atoms": {"50 K": 4.4, "100 K": 12.1, "200 K": 23.9, "298 K": 32.1, "600 K": 47.8, "1000 K": 60.0}, "isochoric_heat_capacity_J_per_K_mol_atoms": {"50 K": 7.9, "100 K": 14.3, "200 K": 19.4, "298 K": 21.4, "600 K": 23.3, "1000 K": 24.1}, "isochoric_specific_heat_at_298_K_J_per_g_K": 0.598, "mean_on_site_force_constant_N_per_m": {"K": 33, "Mo": 633, "O": 256, "H": 139, "S": 144}, "rms_displacement_along_one_axis_at_298_K_Å": {"K": 0.155, "Mo": 0.118, "O": 0.153, "H": 0.241, "S": 0.15}, "rms_displacement_along_one_axis_at_0_K_Å": {"K": 0.066, "Mo": 0.042, "O": 0.07, "H": 0.182, "S": 0.065}, "rms_displacement_by_axis_at_298_K_Å": {"K": {"a": 0.148, "b": 0.155, "c": 0.16}, "Mo": {"a": 0.117, "b": 0.122, "c": 0.115}, "O": {"a": 0.163, "b": 0.166, "c": 0.128}, "H": {"a": 0.271, "b": 0.254, "c": 0.19}, "S": {"a": 0.141, "b": 0.146, "c": 0.162}}}, "ground_state": {"method": "r²SCAN+rVV10", "program": "dft", "energy_above_hull_meV_per_atom": 0, "magnetic_order": "none"}, "notes_on_the_results": {"notes": ["The optical frequencies at Γ are without the shift of the longitudinal modes, which takes none above the highest.", "The zone's boundary is listed only where a wave doubles the cell. The softest mode there has 35% of its kinetic energy on S, 31% on K and 28% on Mo, and moves the atoms mostly along b."]}, "run_times": {"this_property": ["r²SCAN+rVV10 single point, 151 runs: from 9 s (20 atoms, 64 k-points) to 42 s (40 atoms, 32 k-points) on 16 vCPUs (AMD EPYC), summing to 68 min.", "r²SCAN DFPT permittivity and Born charges with their ground state (20 atoms, 36 k-points, further k-points of its own for the field's response): 21 s on 16 vCPUs (AMD EPYC).", "phonopy, phonon spectrum and thermal properties from given force constants (20 atoms): 4 s on 4 vCPUs (AMD EPYC).", "phonopy, phonon density of states from given force constants (20 atoms): 3 s on 4 vCPUs (AMD EPYC).", "phonopy, phonon dispersion from given force constants (20 atoms): 2 s on 4 vCPUs (AMD EPYC).", "Together these used 18 vCPU-hours."]}}